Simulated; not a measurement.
{"formula": "Rb3Gd(PO4)2", "space_group": "P-3m1", "property": "refractive index and optical absorption", "method": {"name": "r²SCAN by independent particles, moved to HSE06's gap, without excitons, local fields, phonons or spin–orbit coupling", "program": "dft", "known_error": "We have no test on magnets, and in our tests on 54 other crystals with direct gaps over 1.2 eV, it missed the refractive index measured below the gap by 3% on average."}, "notes": ["In a magnet one shift for all transitions is crude, and those within an ion's own shell, which colour many such crystals, are missing. r²SCAN misplaces the f levels of Gd, so the transitions from or to them are unreliable.", "The onsets share the error of HSE06's gap. In our tests on 19 crystals other than halides to which it gave over 6 eV, HSE06 missed the measured gap, mostly an edge of absorption, by 0.65 eV on average, and was usually too narrow.", "The remaining notes are on the crystal's structure and ground state.", "The gap in r²SCAN is typically 20 to 30% too narrow, by our tests.", "r²SCAN can choose the wrong magnetic order, or give one to a crystal that really has none."], "caution": "The crystal's structure or ground state is in some doubt; see the notes after the results.", "structure": {"cell": {"a": 5.752, "c": 8.078}, "sites": [["Rb", "1a", 0, 0, 0], ["Rb", "2d", "1/3", "2/3", 0.2536], ["Gd", "1b", 0, 0, 0.5], ["P", "2d", "1/3", "2/3", 0.7309], ["O", "2d", "1/3", "2/3", 0.9181], ["O", "6i", 0.1871, 0.8129, 0.6635]], "relaxed_in": "r²SCAN", "starting_structure": "a calculated one, made by putting other elements into a structure from the Materials Project or the Crystallography Open Database and relaxing it with the learned potential PET-OMat"}, "values": {"refractive_index_at_long_wavelengths": 1.6, "electronic_permittivity": 2.56, "refractive_index_at_589_nm": 1.61, "birefringence_at_long_wavelengths": 0.008, "birefringence_at_589_nm": 0.008, "abbe_number": 76, "onset_of_direct_absorption_at_1_per_μm_eV": 6.66, "onset_above_band_gap_eV": 0.24, "onset_of_direct_absorption_at_10_per_μm_eV": 8.18, "direct_absorption_at_589_nm_per_μm": 0, "efficiency_of_an_ideal_solar_cell_0.5_μm_thick_by_direct_absorption_percent": 0.0}, "ground_state": {"method": "r²SCAN", "program": "dft", "energy_above_hull_meV_per_atom": 0, "magnetic_order": "ferromagnetic", "kind_of_order_is_decided_in_this_method": false}, "notes_on_the_results": {"notes": ["Every transition is moved up by 1.91 eV, which makes the least direct gap 6.55 eV, as in HSE06. The band gap in HSE06 is 6.42 eV, and without phonons nothing is absorbed between the two.", "The transition across r²SCAN's least direct gap, at A, is weak: its Kane energy 2|p|²/m is 0.02 eV, as a mean over polarisations (0.02 across c and 0.00 along c). That is summed over the 2 transitions within about 0.03 eV of the lowest. The first transition at that point whose mean Kane energy is 1 eV or more lies 1.61 eV higher.", "The polarisations' onsets lie close together: their spread, from where one reaches 1 per μm to where all do, is 0.03 eV.", "Up to 14 eV, the mean ε₂, smoothed by 0.1 eV, has 5 peaks, of which the lowest in energy and the most prominent are 0.23 at 6.9 eV, 1.5 at 8.6 eV, 1.6 at 9.5 eV and 2.9 at 12.2 eV.", "The remaining notes are on the crystal's structure and ground state.", "The magnetic order is undecided, since the lowest states are too close to rank with confidence."]}, "run_times": {"this_property": ["HSE06 single point with band energies (14 atoms, 36 k-points, bands at 3 k-points, spin-polarised): 19 s on 16 vCPUs (AMD EPYC).", "r²SCAN single point with independent-particle optics (14 atoms, 288 k-points, 115 bands, k·p interpolation between the k-points, spin-polarised): 32 s on 16 vCPUs (Intel Xeon).", "r²SCAN single point with independent-particle optics (14 atoms, 288 k-points, 1 k-point for the optics, 42 empty bands, spin-polarised): 23 s on 16 vCPUs (AMD EPYC).", "Together these used 20 vCPU-minutes."]}}